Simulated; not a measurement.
{"formula": "Bi2Fe2Ga2O9", "space_group": "Pbam", "property": "magnetic ground state among collinear orders", "method": {"name": "r²SCAN+U (U = 2.5 eV on Fe)", "program": "dft", "known_error": "On oxides and halides with a U in our tests, it told rightly whether a magnet has a net moment or is an antiferromagnet in 158 of 184, missed measured ordered moments by 0.3 μB on average, and gave an order to 10 of 11 that really have none. Its competing phases and elements may have used any of our builds. Put on one zero, their energies agreed within 0.13 meV per atom in nine of ten, but about one magnetic run in fifty ended in another state."}, "notes": ["The moments are spins alone, and a site's is that within a sphere whose radius is about 0.4 of its atom's shortest bond.", "A label such as O2 counts that element's sites, in the structure's order.", "The values with spin–orbit coupling rest on a further run, with no atom moved and the spins started along c. All the others leave it out.", "In our tests on oxides, the gap in r²SCAN with a U missed measured ones by 0.5 eV on average, and was about as often too wide as too narrow."], "caution": "Some of these results are doubtful; see the notes after them.", "values": {"magnetic_order": "antiferromagnetic", "kind_of_order_is_decided_in_this_method": true, "net_moment_μB_per_formula_unit": 0.0, "site_moments_μB": {"Fe": [3.98, -3.98], "O2": [0.17, -0.17], "O3": [0.21, -0.21], "O4": [0.07, -0.07]}, "with_spin_orbit": {"sizes_of_spin_moments_μB": {"Fe": 3.98, "O": {"from": 0.0, "to": 0.21}}}, "without_it_on_the_same_k_points": {"sizes_of_spin_moments_μB": {"Fe": 3.98, "O": {"from": 0.0, "to": 0.21}}}, "list_of_orders": [{"order": "the ground state's order (spins opposed in none of the Fe–Fe pairs at 2.87 Å, none at 3.09 Å and all at 5.82 Å)", "energy_meV_per_magnetic_atom": -14.3}, {"order": "spins opposed in none of the Fe–Fe pairs at 2.87 Å, all at 3.09 Å and all at 5.82 Å", "energy_meV_per_magnetic_atom": -11.6}, {"order": "spins opposed in none of the Fe–Fe pairs at 2.87 Å, all at 3.09 Å and half at 5.82 Å", "energy_meV_per_magnetic_atom": -10.8}, {"order": "spins opposed in all of the Fe–Fe pairs at 2.87 Å, all at 3.09 Å and none at 5.82 Å", "energy_meV_per_magnetic_atom": -10.4}, {"order": "parallel spins", "energy_meV_per_magnetic_atom": 0}]}, "structure": {"cell": {"a": 8.045, "b": 8.4, "c": 5.966}, "sites": [["Bi", "4g", 0.1801, 0.3235, 0], ["Fe", "4e", 0, 0, 0.2591], ["Ga", "4h", 0.1469, 0.6617, 0.5], ["O", "2d", 0, 0.5, 0.5], ["O", "4g", 0.1522, 0.0654, 0], ["O", "4h", 0.1357, 0.0938, 0.5], ["O", "8i", 0.1281, 0.7891, 0.2441]], "relaxed_in": "r²SCAN+U (U = 2.5 eV on Fe)", "starting_structure": "a calculated one from the Open Quantum Materials Database"}, "ground_state": {"method": "r²SCAN+U", "program": "dft", "energy_above_hull_meV_per_atom": 8}, "notes_on_the_results": {"notes": ["By their coarse meshes of k-points, the list's energies can be several meV off.", "Spins are parallel out to 3.09 Å, and opposed in all of the Fe–Fe pairs at 5.82 Å and in none at 5.97 Å. The spins form alternating (010) layers, 4.2 Å apart.", "This is the lowest state found from 14 collinear starts. The list's distances and energies, per Fe, are from rougher runs with fewer k-points, on the structure relaxed from parallel spins. With the full k-points, and relaxed only where that promised a gain, this state lies 14.3 meV per Fe below parallel spins. Relaxing this order promised next to no gain, so its structure is the one to which the parallel start relaxed. In rougher runs, whose k-points may differ, another magnetic order lies only 2.8 meV per Fe above the one that is given, and has a gap in r²SCAN+U that is about 0.4 eV wider. The list leaves out further states, from −9.8 up."]}}